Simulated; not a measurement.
{"formula": "CuFe2Se4", "space_group": "Fd-3m", "property": "magnetic ground state among collinear orders", "method": {"name": "r²SCAN", "program": "dft", "known_error": "On metals of V to Ni other than oxides and halides in our tests, it told rightly whether a magnet has a net moment or is an antiferromagnet in 82 of 96, made strong magnets' net moments 14% too large on average, and gave moments to 13 of 22 that have no magnetic order. Its competing phases and elements may have used any of our builds. Put on one zero, their energies agreed within 0.13 meV per atom in nine of ten, but about one magnetic run in fifty ended in another state."}, "notes": ["The moments are spins alone, and a site's is that within a sphere whose radius is about 0.4 of its atom's shortest bond.", "Plain r²SCAN's moments in the antiferromagnetic metals that we tested were about right where the measured ones are large, but 1 to 2 μB too high where those are about 2 μB or less. Plain r²SCAN also gives moments, small or large, to many metals that have no magnetic order.", "Without a U, r²SCAN can turn an insulating sulfide or selenide with moments into a metal, as r²SCAN did GaV₄S₈ in our tests, though most such metals had no gap in HSE06 either."], "caution": "Some of these results are doubtful; see the notes after them.", "values": {"magnetic_order": "antiferromagnetic", "kind_of_order_is_decided_in_this_method": false, "net_moment_μB_per_formula_unit": 0.0, "site_moments_μB": {"Fe": [3.1, -3.1]}, "list_of_orders": [{"order": "the ground state's order (spins opposed in 2/3 of the Fe–Fe pairs at 3.62 Å and 2/3 at 6.27 Å)", "energy_meV_per_magnetic_atom": -38}, {"order": "spins opposed in half of the Fe–Fe pairs at 3.62 Å and half at 6.27 Å", "energy_meV_per_magnetic_atom": -26}, {"order": "parallel spins", "energy_meV_per_magnetic_atom": 0}, {"order": "spins opposed in 2/3 of the Fe–Fe pairs at 3.62 Å and 1/3 at 6.27 Å", "energy_meV_per_magnetic_atom": 35}]}, "structure": {"origin_choice": 2, "cell": {"a": 10.311}, "sites": [["Cu", "8a", 0.125, 0.125, 0.125], ["Fe", "16d", 0.5, 0.5, 0.5], ["Se", "32e", 0.2574, 0.2574, 0.2574]], "relaxed_in": "r²SCAN", "starting_structure": "a calculated one from the Alexandria database"}, "ground_state": {"method": "r²SCAN", "program": "dft", "energy_above_hull_meV_per_atom": 70}, "notes_on_the_results": {"notes": ["By their coarse meshes of k-points, the list's energies can be several meV off.", "The magnetic order is undecided, since the lowest states are too close to rank with confidence. One of them has a net moment of 3.0 μB per formula unit, and the values are for another. Spins are opposed in 2/3 of the Fe–Fe pairs at 3.65 Å. The spins form alternating (100) layers, 2.6 Å apart.", "This is the lowest state found from six collinear starts. The list's distances and energies, per Fe, are from rougher runs with fewer k-points, on the structure relaxed from parallel spins. With the two compared states relaxed and with the full k-points, this state lies 46 meV per Fe below parallel spins. The list leaves out further states, from +56 up.", "In its magnetic order, a distortion strains the crystal by up to 0.2%, which is averaged out in the structure that is given."]}}